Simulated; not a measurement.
{"film": "amorphous In–Zn oxide (In:Zn = 5:1)", "defect": "one H in an oxygen vacancy", "method": "Plane-wave PAW DFT in VASP 6.6.1, with the potentials In_d, Ga_d_GW, Zn, O and H, at 450 eV, in a periodic amorphous cell of about 72 metal atoms, made self-consistent at the one k-point (¼, ¼, ¼). Each run begins with a rough one in PBEsol, which in a charged cell gives a BRMIX warning, as it starts from neutral atoms. Every run is a single point at a structure that r²SCAN relaxed in our DFT code, in a cell that a learned potential had quenched. A defect's structure is a minimum from a search about one site. It needn't be the lowest there, nor its charge the stable one. The cell has one defect for about 100 O, and a uniform background cancels any charge. Its O are matched to the perfect film's by the least movement, which also names any vacant site, and a distance from the defect is from the nearest of that site and its H. r²SCAN and LAK are meta-GGAs, and HSE06 is a screened hybrid. A quadrupole coupling, as NMR sees it, is C_Q = eQV_zz/h, where V_zz is the largest principal value in size of the electric field gradient at the nucleus, with the atoms at rest and no spin. η is that tensor's asymmetry, from 0 to 1, and near 1 the sign of C_Q means little. Q is 2.85783 for ²H, −25.58 for ¹⁷O, 772 for ¹¹⁵In, 107 for ⁷¹Ga and 122 for ⁶⁷Zn, in mb (Pyykkö, Mol. Phys. 116, 1328, 2018), the last good to 8%. The cores are frozen, so their polarisation is left out. The atoms described are any H, any hydroxyl's O, the nearest metal to any H on metal and, where electrons are trapped, the nearby metal or pair of metals whose spheres gain most s electrons in r²SCAN. Beside an H, those must also match the metals that hold the electrons in our DFT code. If that leaves no O or no metal, the most changed one is added, which is that within 4 Å whose 1s level the defect moves most, up or down. In, Ga and Zn count as bonded to O within 2.65, 2.35 and 2.5 Å, and to H within 2.45, 2.2 and 2.25, and H to O within 1.3.", "film's_making": "The film is modelled by 7 cubic, periodic and stoichiometric cells of 174 atoms, with no surface and no hydrogen of their own. A learned potential cooled each from a melt, at 30 K/ps from 1,900 to 700 K, at no pressure. Most compositions were cooled more slowly, but those like this one then tend to crystallise. 1 more of this film's cells was dropped for beginning to crystallise. r²SCAN relaxed the cells to zero pressure, though a cube keeps a shear stress of about 1 GPa, and aged them: it put a vacancy (neutral, and +2) or a proton at each O, or a hydride beside each metal atom, relaxed, undid that and relaxed again, and kept any form that was over 0.04 eV lower with no O–O or metal–metal bond. A wider search can still find lower ones. A sputtered or ALD film isn't made so, and its structure may differ.", "known_errors": "Against PySCF's r²SCAN with all electrons in 11 small molecules, the gradients at In, Ga and Zn were on average 10 to 12% too small with the usual potentials, and 2 to 4% with semicore ones, which free the next s and p shells. With either they were about 4% too small at O, and 3% too large at H. In four cells of amorphous InGaZnO₄, semicore potentials raised In's by 10%, Ga's by 9% and Zn's by 4%. No value here is corrected for that. In five defects' cells with the usual potentials, a cutoff of 600 eV or four k-points moved an element's in r²SCAN by under 1% on average. No larger cell was tried, and no second code has repeated a film.", "lab_check": "Against seven measured couplings of Zn, Ga and O in crystalline oxides and hydroxides, r²SCAN's median miss was 20%, which misses our bar of 15%, LAK's 20% and HSE06's 18%. r²SCAN's were 20 to 26% too small at three Ga, 43% at the one Zn, and up to 17% too large at three O. With semicore potentials, which we tried afterwards, its median miss was 18%. We found none at In or H, or in a film.", "series": "Quadrupole couplings: single H atoms in oxygen vacancies in amorphous In–Zn oxide (In:Zn = 5:1)", "cell": {"name": "cell 3, site 164", "atoms_with_no_defect": "In60 Zn12 O102", "side_Å": 13.24, "film's_density_g/cm³": 6.63}, "charge": "+1", "hydrogen_is": "H on metal", "metals_about_the_vacant_site_in_the_perfect_film": "In2Zn", "atoms_within_4_Å_of_the_defect_or_described_below,_by_their_numbers_in_this_cell,_xyz_in_Å": "the vacant site: -0.09 -0.27 0.02; H 173: 0.00 0.00 0.00; Zn 60: 1.38 0.04 -1.06; In 38: -0.72 1.65 0.89; In 28: -0.88 -2.30 -1.16; O 110: -2.03 -2.18 0.61; O 171: -1.85 1.91 -0.88; O 78: 1.93 -1.33 1.66; O 145: 2.45 1.45 0.10; O 90: 1.02 -2.08 -1.88; O 103: 0.78 1.25 -2.48; O 126: 0.60 1.42 2.52; O 74: -1.74 -0.85 -2.46; Zn 67: 2.16 -2.49 -0.09; In 24: -0.36 -2.73 2.07; In 51: -1.28 1.30 -2.76; In 33: 2.62 0.62 2.03; O 85: 3.16 -0.96 -0.93; O 135: 0.41 -3.66 0.33; O 101: -1.30 -1.15 3.13; O 157: 0.14 3.46 0.08; O 164: -2.65 1.88 1.82", "nuclei": [{"nucleus": "²H of atom 173", "is": "an H on metal", "neighbours_(and_how_many_O_each_metal_has)": "Zn at 1.74 Å (4 O), In at 2.00 Å (4 O); nearest O at 2.80 and 2.85 Å", "C_Q_MHz": {"r²SCAN": 0.04, "LAK": 0.041, "HSE06": 0.042}, "η": {"r²SCAN": 0.57, "LAK": 0.57, "HSE06": 0.57}}, {"nucleus": "¹⁷O of atom 90", "is": "the most changed O within 4 Å", "neighbours_(and_how_many_O_each_metal_has)": "In at 2.05 Å (5 O), In at 2.16 Å (5 O), Zn at 2.16 Å (5 O), Zn at 2.30 Å (4 O)", "from_the_defect_Å": 2.85, "in_the_perfect_film": "In at 2.08 Å (6 O), In at 2.09 Å (5 O), Zn at 2.15 Å (5 O), Zn at 2.36 Å (5 O)", "moved_from_there_Å": 0.06, "in_the_perfect_film_in_r²SCAN": {"C_Q_MHz": -2.87, "η": 0.84}, "C_Q_MHz": {"r²SCAN": 3.29, "LAK": 3.03, "HSE06": 3.53}, "η": {"r²SCAN": 0.73, "LAK": 0.78, "HSE06": 0.74}}, {"nucleus": "⁶⁷Zn of atom 60", "is": "the nearest metal to an H on metal", "neighbours": "O at 1.96, 2.05, 2.12 and 2.30 Å; H at 1.74 Å; nearest metal Zn at 2.82 Å", "from_the_defect_Å": 1.74, "in_the_perfect_film": "O at 1.93, 1.97, 2.04, 2.12 and 2.36 Å; nearest metal Zn at 2.81 Å", "moved_from_there_Å": 0.08, "in_the_perfect_film_in_r²SCAN": {"C_Q_MHz": 17.0, "η": 0.46}, "C_Q_MHz": {"r²SCAN": -12.6, "LAK": -12.8, "HSE06": -12.9}, "η": {"r²SCAN": 0.5, "LAK": 0.54, "HSE06": 0.56}}], "other_atoms_within_4_Å": {"columns": "the atom (and its neighbours), its distance from the defect in Å, C_Q in MHz in the perfect film in r²SCAN, the same here in r²SCAN, LAK and HSE06, and η here in r²SCAN", "rows": ["In 38 (4 O and 1 H, was 5 O) 2.00 161 -201 -200 -213 0.47", "In 28 (5 O, was 6 O) 2.47 -187 -276 -273 -292 0.76", "O 110 (In4) 2.79 3.58 3.64 3.33 3.84 0.90", "O 171 (In4) 2.80 2.23 2.42 2.19 2.54 0.57", "O 78 (In2Zn) 2.81 -4.12 -3.92 -3.72 -4.12 0.66", "O 145 (In3Zn) 2.85 1.74 1.47 1.40 1.54 0.55", "O 103 (InZn3) 2.88 -2.73 -2.51 -2.39 -2.65 0.90", "O 126 (In4) 2.95 2.96 3.40 3.16 3.59 0.50", "O 74 (In4) 3.03 -1.87 2.06 1.96 2.13 0.92", "Zn 67 (5 O) 3.16 -11.2 -12.4 -12.8 -12.8 0.51", "In 24 (5 O) 3.22 305 292 288 308 0.69", "In 51 (5 O) 3.31 -156 170 169 181 0.93", "In 33 (5 O) 3.37 -218 -217 -217 -230 0.72", "O 85 (In2Zn2) 3.44 3.15 3.29 3.06 3.48 0.27", "O 135 (In4Zn) 3.44 -2.61 -2.42 -2.30 -2.54 0.34", "O 101 (In3, was In4) 3.45 3.73 4.61 4.28 4.86 0.21", "O 157 (In4) 3.47 3.43 3.54 3.33 3.75 0.28", "O 164 (In3Zn) 3.72 -3.08 -3.31 -3.03 -3.62 0.92"]}, "run_times": ["r²SCAN ground state, with core levels and field gradients, in VASP, 2 runs (174 atoms): 604 to 621 s each on 16 vCPUs (AMD EPYC).", "LAK ground state, with core levels and field gradients, in VASP (174 atoms): 688 s on 16 vCPUs (AMD EPYC).", "HSE06 ground state, with core levels and field gradients, in VASP (174 atoms): 2,937 s on 16 vCPUs (Intel Xeon)."]}